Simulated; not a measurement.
{"formula": "CsMnCl3", "space_group": "R-3m", "property": "altermagnetism and spin splitting", "method": {"name": "r²SCAN+U+rVV10 (U = 1.7 eV on Mn)", "program": "dft", "known_error": "Its classing of a given order agreed with a second analysis for all 137 antiferromagnets in our tests, so it is as sure as the calculated order and structure."}, "notes": ["In the calculated order, spins are opposed in all of the Mn1–Mn2 pairs at 3.15 Å. An element's sites are numbered as they come in the structure. The real crystal's pattern can be another.", "The remaining notes are on the crystal's structure and ground state.", "In our tests on five chlorides and bromides, the gap in r²SCAN with a U was up to 1.5 eV too narrow.", "r²SCAN+U+rVV10 can choose the wrong magnetic order, or give one to a crystal that really has none."], "structure": {"cell": {"a": 7.239, "c": 27.267}, "sites": [["Cs", "3a", 0, 0, 0], ["Cs", "6c", 0, 0, 0.2196], ["Mn", "3b", 0, 0, 0.5], ["Mn", "6c", 0, 0, 0.3844], ["Cl", "9e", 0.5, 0, 0], ["Cl", "18h", 0.1596, 0.8404, 0.5571]], "relaxed_in": "r²SCAN+U+rVV10 (U = 1.7 eV on Mn)", "starting_structure": "a measured one from the Crystallography Open Database"}, "values": {"is_altermagnet": false, "largest_spin_moment_within_a_sphere_μB": 4.47}, "ground_state": {"method": "r²SCAN+U+rVV10", "program": "dft", "energy_above_hull_meV_per_atom": 0, "magnetic_order": "antiferromagnetic"}, "notes_on_the_results": {"notes": ["It isn't an altermagnet, since a translation takes one spin's atoms to the other's, which makes the two spins' bands the same at every k-point. None of the orders that were searched is one."]}}